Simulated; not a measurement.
{"formula": "Co2ZnAl", "space_group": "Fm-3m", "property": "magnetocrystalline anisotropy and orbital moments", "method": {"name": "r²SCAN with spin–orbit coupling, in the projected form, by second variation, summed by tetrahedra", "program": "dft", "known_error": "On 20 ferromagnetic metals in our tests, given their measured structures and orders, it had the measured easy direction for 16 and the anisotropy constant within a factor of two for 10, but another order can reverse its sign. r²SCAN has no unique form for spins that can tilt. On 60 random magnets with small cells, in the DFT code but with smearing, older PAW data and coarser k-meshes, the spin–orbit part in its multicollinear form, which we trust less, differed from the projected form's by a median of 21%, and had the other sign for 6. In the projected form, second variation came within 10% of self-consistent runs for 56 of the 58 of those that had both."}, "notes": ["In the calculated order, spins are opposed in half of the Co–Co pairs at 2.84 Å and in half at 4.02 Å. The real crystal's pattern can be another.", "The anisotropy is for 0 K, and includes the dipolar energy. We haven't tested the orbital moments against measurements.", "The remaining notes are on the crystal's structure and ground state.", "r²SCAN puts the magnetic metals Cr, Fe and Co too low in energy beside many of their compounds, so one that has been made can seem unstable, most of all where that element is among its competing phases.", "r²SCAN can give a metal moments that are too large, or that the real one lacks, and can choose the wrong order."], "values": {"anisotropy_constant_MJ_per_m3": 0.043, "anisotropy_energy_meV_per_magnetic_atom": 0.0062, "easy_axis": "[1 1 −1]", "direction_is_clear_of_the_k_point_error": true, "orbital_moments_μB": {"spins along [1 1 −1]": {"Co": 0.028, "Al": -0.003}, "spins along [1 −1 0]": {"Co": 0.033, "Al": 0.001}}}, "structure": {"cell": {"a": 5.685}, "sites": [["Co", "8c", 0.25, 0.25, 0.25], ["Zn", "4a", 0, 0, 0], ["Al", "4b", 0.5, 0.5, 0.5]], "relaxed_in": "r²SCAN", "starting_structure": "a calculated one from the Alexandria database"}, "ground_state": {"method": "r²SCAN", "program": "dft", "energy_above_hull_meV_per_atom": 96, "magnetic_order": "antiferromagnetic"}, "notes_on_the_results": {"notes": ["Spin–orbit coupling is added to the collinear state by second variation. In r²SCAN the spin moments within atomic spheres are Co ±0.76 μB.", "The easy axis is [1 1 −1]. Spins at right angles to it, along [1 −1 0], cost 0.0062 meV per magnetic atom more, so K = 0.043 MJ/m³, to within about 0.021 from the k-points and how they are summed. The order has less symmetry than the crystal, and this is for the domain whose spins are reversed by the shortest step along [110] and kept by that along [011].", "In meV per magnetic atom, the energy along [1 −1 0] less that along [1 1 −1] is made of +0.0079 from spin–orbit coupling in second variation with smearing, +0.0003 from removing the smearing and −0.0020 from the dipolar fields between the atoms (without a sample's shape). Half the change in each element's spin–orbit energy is Co +0.0129, Zn −0.0049, Al +0.0000. That splits what two elements cause together equally between them, and would add up to the first part if second order were exact.", "Orbital moments are means over a site's atoms, projected on orthogonalised (Löwdin) atomic orbitals, in second variation, and positive where parallel to the atom's spin.", "The dipolar part is summed over the spin density of the run without spin–orbit coupling. It leaves out each atom's field on itself, taking an atom to be all the points that lie nearest to it. With touching spheres as the atoms, it would be −0.0021 meV per magnetic atom, in place of −0.0020.", "In its projected form, r²SCAN sees the spin density only along the direction that is being tested, so a tilt of the spins away from that direction has no exchange field.", "The finest k-mesh has 4,000 points. The directions' energies are summed on it by tetrahedra, which have no smearing but converge more slowly with the k-mesh. The density, the spin and orbital moments and the elements' shares have a Gaussian smearing of 0.1 eV. The PAW data and the cutoff, of 561 eV, are the defaults of the DFT code."]}, "run_times": {"this_property": ["r²SCAN single point (8 atoms, 500 k-points, spin-polarised): 12 s on 4 vCPUs (Intel Xeon).", "NumPy and SciPy, dipolar sum over the spin density: 2 s on 4 vCPUs (Intel Xeon).", "r²SCAN single point with force-theorem magnetic anisotropy, continued from the converged state (8 atoms, 500 k-points, 4,000-point k-mesh for the non-self-consistent bands, spin-polarised): 2.2 min on 4 vCPUs (Intel Xeon).", "Together these used 9.6 vCPU-minutes."]}}